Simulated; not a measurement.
{"formula": "Na3TbAc2S6", "space_group": "C2/m", "property": "relaxed structure and formation energy", "method": {"name": "r²SCAN+rVV10", "program": "our DFT code", "known_error": "On compounds with a large volume per atom in our tests, it missed measured formation enthalpies by 0.06 eV per atom and volumes by 1.7% on average."}, "notes": ["A learned potential took the relaxation's first steps, and DFT finished it. No distortion of lower symmetry was looked for, except any that an order of spins or orbitals brings, so the crystal may be unstable against one.", "The values with spin–orbit coupling rest on a further run, with no atom moved. All the others leave it out. In our tests on six compounds, our DFT code and VASP differed by 0.01 eV per atom on average in the coupling's effect on the formation energy.", "The hull is built from a list of measured and predicted phases of these elements, in the same method. Most of those were relaxed by a learned potential and then loosely by DFT, which in a few left the potential's cell as it was.", "A label such as Na1 counts that element's sites, in the structure's order.", "The formation energy is relative to bcc Na, hcp Tb (taken without spin, though weak 5d moments would lower that metal by about 20 meV per atom in r²SCAN with 4f frozen), fcc Ac and orthorhombic S₈.", "Our list of phases has no other structure of this formula, so none was compared.", "Tb is calculated as trivalent, with its 4f electrons held in the core, so their moment and levels are left out. Its PAW file is pslibrary's, regenerated with an added f projector that was set by agreement with VASP.", "Holding 4f in the core leaves false steps in formation energy from one lanthanide to the next. The energy above the hull mostly cancels these steps. A frozen 4f shell overstates the lanthanides' contraction. In our r²SCAN tests against measured cells, insulators' volumes were typically 2% too large with Pr or Nd and 1 to 2% too small with Dy to Tm, against 0.5% too large with Y, La or Lu.", "Actinium has no stable isotope, so this crystal is radioactive.", "The gap in r²SCAN+rVV10 is usually too narrow, but the 4f levels that are left out, above all Pr's and Tb's, can really lie inside a wide gap, and make the real one narrower still.", "Its values with spin–orbit coupling are our DFT code's without it, plus the changes that VASP finds in r²SCAN, since our DFT code can't add it with our PAW files that hold 4f electrons in the core."], "values": {"formation_energy_eV_per_atom": -2.101, "energy_above_hull_meV_per_atom": 24, "band_gap_eV": 2.86, "gap_is_direct": false, "least_direct_gap_eV": 2.98, "density_g_per_cm3": 4.73, "volume_Å3_per_atom": 25.55, "magnetic_order_without_4f_moments": "none", "formation_energy_with_spin_orbit_eV_per_atom": -2.088, "band_gap_with_spin_orbit_eV": 2.84, "least_direct_gap_with_spin_orbit_eV": 2.96, "dimensions_of_bonding": 3, "is_polar": false, "nearest_neighbours_Å": {"Tb–S": 2.78, "Na–S": 2.85, "Ac–S": 2.94}, "neighbours": {"Na1": "6 S (2 at 2.95 and 4 at 3.07 Å) [NaS₆ octahedron, angles 86 to 94°]", "Na2": "6 S at 2.85 to 3.24 Å [NaS₆ octahedron, uneven bonds]", "Tb": "6 S (2 at 2.78 and 4 at 2.81 Å) [TbS₆ octahedron, angles 83 to 97°]", "Ac": "6 S at 2.94 to 2.99 Å [AcS₆ octahedron, angles 84 to 96°]", "S1": "1 Tb at 2.78 Å, 3 Na (2 at 2.90 and 1 at 3.24 Å) and 2 Ac at 2.95 Å", "S2": "3 Na (2 at 2.94 and 1 at 2.95 Å) and 3 Ac (2 at 2.98 and 1 at 2.99 Å)", "S3": "2 Tb at 2.81 Å, 3 Na (1 at 2.85 and 2 at 3.07 Å) and 1 Ac at 2.94 Å"}, "lowest_mixture_of_other_formulas": [{"formula": "NaAcS2", "space_group": "I4_1/amd", "share_of_atoms": 0.667, "formation_energy_eV_per_atom": -2.11, "structure_is_by_analogy": true}, {"formula": "NaTbS2", "space_group": "R-3m", "share_of_atoms": 0.333, "formation_energy_eV_per_atom": -2.153, "structure_is_from": "the Materials Project"}], "energy_above_that_mixture_meV_per_atom": 24}, "structure": {"cell": {"a": 18.036, "b": 4.211, "c": 8.216, "beta": 100.61}, "sites": [["Na", "2a", 0, 0, 0], ["Na", "4i", 0.3392, 0, 0.6727], ["Tb", "2c", 0, 0, 0.5], ["Ac", "4i", 0.3346, 0, 0.1769], ["S", "4i", 0.1567, 0, 0.569], ["S", "4i", 0.1664, 0, 0.0794], ["S", "4i", 0.5, 0, 0.2727]], "relaxed_in": "r²SCAN+rVV10", "before_relaxation": {"source": "a calculated one from the Alexandria database", "space_group": "C2/m", "cell": {"a": 18.292, "b": 4.24, "c": 8.308, "beta": 101.2}, "sites": [["Na", "2a", 0, 0, 0], ["Na", "4i", 0.3405, 0, 0.6722], ["Tb", "2c", 0, 0, 0.5], ["Ac", "4i", 0.3346, 0, 0.1761], ["S", "4i", 0.1553, 0, 0.5724], ["S", "4i", 0.1675, 0, 0.0775], ["S", "4i", 0.4988, 0, 0.2742]]}}, "notes_on_the_results": {"notes": ["Through its 6 S, Na1 shares edges with 6 Na, 2 Tb and 4 Ac, and corners with 4 Tb and 2 Ac. Through its 6 S, Na2 shares edges with 6 Na, 2 Tb and 4 Ac, and corners with 1 Tb and 5 Ac. Through its 6 S, Tb shares edges with 6 Na, 2 Tb and 4 Ac, and corners with 6 Na. Through its 6 S, Ac shares edges with 6 Na, 2 Tb and 4 Ac, and corners with 6 Na.", "No moments survive from a start with parallel spins.", "The band gap is indirect, from a point near k = (0.07, 0.13, 0.01) to the zone-boundary point k = (1, 0, 0). The least direct gap lies at the zone-boundary point k = (1, 0, 0). Here k is in the reciprocal axes of the conventional cell.", "In VASP's r²SCAN, the gap with spin–orbit coupling is 2.89 eV, against 2.91 eV without it."]}, "run_times": {"relaxation_and_ground_state": ["The learned potential PET-OMat, first guess at the structure, which DFT may not use (12 atoms): 11 s on 4 vCPUs (AMD EPYC).", "Our DFT code, r²SCAN+rVV10 single point (12 atoms, 36 k-points, spin-polarised): 32 s on 4 vCPUs (AMD EPYC).", "Our DFT code, r²SCAN+rVV10 single point (12 atoms, 144 k-points): 8 s on 16 vCPUs (AMD EPYC).", "Our DFT code, r²SCAN+rVV10 relaxation (12 atoms, 36 k-points, 6 steps): 31 s on 16 vCPUs (AMD EPYC).", "Our DFT code, r²SCAN+rVV10 single point with band energies, 3 runs (12 atoms, 36 k-points): from 7 s (bands at 30 k-points) to 10 s (bands at 86 k-points) on 16 vCPUs (AMD EPYC), summing to 25 s."]}}